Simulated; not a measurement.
{"material": "amorphous Al₉₄Si₆ oxynitride with 28% N", "nominal_atomic_percent": {"Al": 40.13, "N": 16.04, "O": 41.26, "Si": 2.56}, "how_its_cells_were_made": "The learned potential PET-MAD-S 1.6 cooled 6 melts of about 100 atoms (starting temperature 3600 to 3900 K) at 79 to 85 K/ps, with its pressure corrected to DFT's, to 45% of their starting temperature, and then to 300 K in a few ps. VASP, in r²SCAN+rVV10 without spin, then relaxed each glass's atoms and volume at 0 K. Springs kept the hot anions from pairing. So fast a quench leaves more disorder than a real glass has, and the composition may really crystallise or unmix.", "cell": "Number 6 of 6. One cell's values scatter about the glass's.", "atoms_in_the_cell": {"Al": 40, "N": 16, "O": 40, "Si": 2}, "structure": {"method": "A learned potential's quench, last relaxed in r²SCAN+rVV10 by our DFT code.", "cubic_cell_side_angstrom": 10.331, "positions_angstrom": {"Al": [[9.66, 3.11, 2.57], [7.43, 2.6, 8.77], [4.89, 6.33, 8.3], [4.2, 1.47, 5.48], [8.77, 9.08, 5.23], [10.1, 7.49, 1.23], [0.37, 5.57, 9.08], [7.7, 5.77, 9.57], [2.25, 7.31, 9.55], [3.4, 6.99, 3.47], [4.59, 6.27, 0.94], [7.65, 5.95, 1.92], [6.81, 3.68, 0.97], [1.62, 0.24, 6.59], [6.95, 8.27, 7.64], [1.42, 5.62, 1.85], [2.53, 0.14, 9.32], [2.89, 9.56, 1.7], [0.68, 3.64, 5.54], [8.26, 8.69, 10.28], [8.5, 0.01, 1.94], [1.84, 3.15, 0.2], [5.98, 0.31, 9.47], [6.63, 2.81, 3.89], [1.27, 8.23, 4.23], [1.76, 1.18, 3.79], [0.25, 2.24, 8.54], [6.47, 7.48, 4.31], [0.89, 6.54, 6.21], [8.96, 4.52, 6.91], [9.26, 1.33, 4.64], [9.48, 6.49, 4.22], [6.11, 10.0, 5.03], [4.25, 9.2, 7.35], [3.3, 3.5, 7.18], [8.75, 0.4, 7.85], [4.3, 2.44, 9.85], [0.39, 0.58, 0.88], [3.87, 6.31, 5.88], [4.32, 1.89, 2.31]], "N": [[10.12, 7.93, 5.37], [7.83, 6.7, 3.54], [1.37, 1.43, 9.91], [3.83, 6.52, 9.68], [9.95, 5.21, 5.51], [0.43, 2.36, 4.18], [4.66, 5.02, 7.0], [0.97, 6.47, 0.23], [6.94, 9.82, 0.8], [6.17, 5.39, 0.92], [4.43, 0.17, 1.76], [7.04, 8.56, 5.8], [0.39, 6.82, 2.86], [9.73, 9.34, 0.92], [8.43, 6.95, 0.49], [2.34, 6.89, 5.07]], "O": [[5.91, 2.74, 2.31], [8.97, 1.74, 9.06], [1.63, 0.45, 2.18], [3.43, 1.83, 3.88], [2.17, 4.3, 6.15], [9.1, 5.62, 8.3], [3.2, 5.84, 2.15], [3.46, 2.79, 1.04], [4.37, 7.52, 7.05], [5.62, 9.16, 8.47], [9.4, 1.55, 1.65], [3.21, 3.38, 8.93], [8.69, 0.39, 6.04], [4.88, 6.75, 4.42], [10.03, 3.08, 6.98], [6.14, 9.14, 3.46], [2.39, 9.03, 0.04], [8.31, 2.56, 3.9], [4.54, 10.08, 5.87], [2.58, 9.59, 7.76], [0.28, 0.56, 7.63], [7.29, 3.73, 7.19], [7.76, 4.01, 9.76], [6.05, 2.33, 10.05], [6.66, 6.66, 8.38], [4.2, 0.77, 9.29], [1.5, 10.07, 4.89], [0.93, 3.87, 1.7], [8.34, 9.05, 8.51], [2.61, 8.49, 3.02], [4.92, 7.88, 1.68], [8.34, 4.22, 1.98], [6.94, 0.99, 8.1], [0.71, 3.86, 9.29], [5.93, 1.36, 4.65], [1.33, 6.65, 7.96], [8.79, 10.13, 3.69], [4.89, 2.62, 6.67], [6.14, 4.15, 4.85], [2.64, 1.7, 6.47]], "Si": [[5.82, 3.96, 6.4], [5.62, 9.33, 1.87]]}}, "density": {"method": "The volume that VASP's r²SCAN+rVV10 gave after the learned potential's quench.", "known_error": "It was 4% from the measured density (root mean square) in 45 oxide glasses and dense films.", "g_per_cm3": 3.01}, "thermal_conductivity": {"method": "Calculated by the harmonic theory of Allen and Feldman, in r²SCAN+rVV10 without spin, by our plane-wave PAW DFT code. That relaxed the cell's atoms again at its volume, to 0.003 eV/Å, and found its force constants by perturbation theory, at 500 eV and Γ. They were interpolated to 4×4×4 wavevectors, with the long-ranged forces of the Born charges. A mode's diffusivity sums its couplings to the others by the heat flux, and we gave that sum's delta function a Gaussian's standard deviation of 1.6 meV, which is four spacings of the lower half of the modes. The modes have Bose–Einstein statistics, and the structure is frozen at every temperature. Anharmonicity, the long free paths of sound waves, any electrons' heat and a film's interfaces are left out.", "known_error": "It usually reads low, and it failed its check on films. For about 55 bulk oxide glasses at room temperature, it gave a median 0.8 of the measured value, and 0.65 to 1.1 for eight in ten. About a quarter of those were measured as diffusivities, which we multiplied by our own heat capacities. For 19 oxide and nitride films the median was 0.8 too, but that range was 0.5 to 1.6, and it predicted the changes between one laboratory's films no better than assuming none. In–Zn and In–Ga–Zn oxides read 0.45 to 0.75, and no oxide of Hf or Zr could be checked. Other temperatures are nearly unchecked, and the cold values can be much lower still, as Si₃N₄'s was at 100 K.", "cautions": ["Some of these results are doubtful; see the notes after them."], "at_300_k_w_per_m_k": 1.49, "along_x_y_and_z_at_300_k_w_per_m_k": [1.59, 1.35, 1.54], "by_temperature_w_per_m_k": {"100 K": 0.577, "150 K": 0.908, "200 K": 1.16, "250 K": 1.35, "300 K": 1.49, "400 K": 1.67, "500 K": 1.77, "600 K": 1.83}, "notes_on_the_results": {"cautions": ["In this cell, halving or doubling the Gaussian changes the value at 100 K by 16%."]}}, "dielectric_response": {"method": "Perturbation theory in r²SCAN+rVV10 by our DFT code, on a shifted 2×2×2 mesh, with the ions' part from the harmonic modes at Γ. One soft mode can dominate that part in a cell.", "known_error": "These weren't themselves checked against measurements. In 356 oxide cells both constants were a median 2% above those of a method in VASP, whose static constant erred by about 25% against measured oxides. That one was 1.6 to 1.8 times too high for five of nine films with much La or Zr, and only 0.4 to 0.6 of the four highest measured constants, those of Nb₂O₅, SrTa₂O₆, LaLuO₃ and a bismuth borate.", "electronic_dielectric_constant": 3.16, "static_dielectric_constant": 8.4, "mean_born_charges_e": {"Al": 2.67, "N": -2.22, "O": -1.93, "Si": 3.04}}, "run_times": ["r²SCAN+rVV10 relaxation, perturbation theory with a field and Allen–Feldman sums in our DFT code (98 atoms): 297 s on 16 vCPUs (AMD EPYC)."]}